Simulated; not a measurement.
{"formula": "K2Si2O5", "space_group": "Cc", "property": "point defect", "of": {"defect": "O vacancy", "site": ["O", "4a", 0.4004, 0.0818, 0.2235]}, "method": {"name": "DD-RSH-CAM supercell at one k-point, with the atoms held where r²SCAN left them after a search in PBEsol, and corrected for its size", "program": "VASP 6.6.1, with our DFT code for the band gap and the permittivities, and pydefect 0.10.1 for the correction", "known_error": "Seven anion vacancies' levels were 0.2 eV from measured ones on average."}, "notes": ["Only the nearest neighbours are listed, so longer bonds may be left out.", "In our tests on nine oxides of Zn, Cd or main-group metals, DD-RSH-CAM's gap was always wider than the measured one, by 0.7 eV on average. So this gap may be too wide, and levels may lie nearer one edge or both than is given.", "The remaining notes are on the crystal's structure and ground state.", "The gap in r²SCAN is typically 20 to 30% too narrow, by our tests."], "caution": "Some of these results are doubtful; see the notes after them.", "structure": {"cell": {"a": 16.445, "b": 11.258, "c": 9.958, "beta": 116.19}, "sites": [["K", "4a", 0, 0.015, 0], ["K", "4a", 0.0221, 0.2366, 0.7626], ["K", "4a", 0.0611, 0.4768, 0.9441], ["K", "4a", 0.1587, 0.2236, 0.6012], ["K", "4a", 0.3106, 0.2318, -0.0035], ["K", "4a", 0.363, 0.2413, 0.4082], ["Si", "4a", 0.1046, 0.2713, 0.2158], ["Si", "4a", 0.2007, 0.0269, 0.3541], ["Si", "4a", 0.2205, 0.4839, 0.8026], ["Si", "4a", 0.3284, 0.0175, 0.7001], ["Si", "4a", 0.3416, 0.4823, 0.6433], ["Si", "4a", 0.446, 0.2525, 0.8028], ["O", "4a", 0.0404, 0.298, 0.3023], ["O", "4a", 0.047, 0.2432, 0.0455], ["O", "4a", 0.1199, 0.058, 0.7625], ["O", "4a", 0.1614, 0.3804, 0.8191], ["O", "4a", 0.1658, 0.3915, 0.2402], ["O", "4a", 0.1791, 0.1705, 0.3202], ["O", "4a", 0.2374, 0.015, 0.5372], ["O", "4a", 0.2557, 0.4411, 0.677], ["O", "4a", 0.2907, 0.0039, 0.828], ["O", "4a", 0.3086, 0.4815, 0.4605], ["O", "4a", 0.3647, 0.1558, 0.7126], ["O", "4a", 0.3818, 0.3959, 0.22], ["O", "4a", 0.4004, 0.0818, 0.2235], ["O", "4a", 0.4155, 0.3716, 0.6954], ["O", "4a", 0.4641, 0.2762, 0.9689]], "relaxed_in": "r²SCAN", "starting_structure": "a measured one from the Crystallography Open Database"}, "values": {"host_band_gap_eV": 9.08, "stable_charges": [2, 0], "further_charges_may_be_stable": true, "transition_levels": [{"charges": "+2/0", "above_valence_band_eV": 5.22, "below_conduction_band_eV": 3.86}]}, "ground_state": {"method": "r²SCAN", "program": "our DFT code", "energy_above_hull_meV_per_atom": 0, "magnetic_order": "none"}, "notes_on_the_results": {"notes": ["Charges from +2 to 0 were calculated, in a supercell of 54 atoms whose images lie 10.0 Å apart. There, at one mean-value k-point, away from Γ, VASP relaxed eight defect structures with PBEsol, and then, with r²SCAN, the best at each charge that the defect held. A relaxation stops, often at its first step in the second functional, once it is predicted to gain under 4 meV more in the first or 8 meV in the second, and that gain is counted. One that runs out of steps may have up to 50 meV left. The size correction (after Kumagai and Oba) uses a static permittivity of 5.5 to 7.3 by axis. Of two sites it is on the one that is lowest at a charge of +2, by 3.75 eV in PBEsol. Its other charges were started only there, and on another site its levels may differ. Of the 15 sites that O has, only three were calculated.", "VASP then ran DD-RSH-CAM on three of the defect's structures and on the perfect cell, with the atoms held. Those are the states that were stable in r²SCAN or might become so, and the hybrid hasn't tested any other charge. The valence-band top is the perfect cell's highest level, moved by r²SCAN's step from its k-point to the true top, and the gap of 9.1 eV is DD-RSH-CAM's by our DFT code. DD-RSH-CAM's share of exact exchange falls from 100% at short range to 42% at long range, which is the inverse of the crystal's electronic permittivity, and is half way between at 0.3 Å.", "As the Fermi level rises through the gap, the defect's charge goes from +2 to 0. (+2/0) lies 5.22 eV above the valence-band top and 3.86 eV below the conduction-band bottom. It takes more than one electron at once (negative U), and there the charge +1 lies 0.48 eV higher. No negative state was found to be stable in the gap.", "Counting from the valence-band top, the study from r²SCAN's energies, in HSE06's gap of 6.2 eV, has (+2/0) at 2.98 eV. That puts (+2/0) 3.19 eV below HSE06's conduction-band bottom.", "At a charge of +2, one O atom nearby moves 1.3 Å towards the site, and then has 2 Si at 1.70 Å, while 2 other O atoms move 0.7 to 0.9 Å. At a charge of 0, its nearest Si (at first 1.57 Å away) moves about 0.15 Å inwards.", "At a charge of 0, DD-RSH-CAM leaves a force of 1.3 eV/Å, net of any in the perfect cell, on an atom, so that state might gain up to some tenths of an eV by relaxing.", "It didn't settle on every site, so a lower one may have been missed. No run was made at a negative charge, since the search stops where PBEsol shows no level of the defect's own for more electrons, so such a state isn't ruled out.", "Another form of this crystal is 4 meV per atom lower, so this one may be unstable to a distortion that this supercell can't hold."]}, "run_times": {"this_property": ["Our DFT code, r²SCAN DFPT permittivity and Born charges with their ground state (54 atoms, 12 k-points, further k-points of its own for the field's response): 66 s on 16 vCPUs (Intel Xeon).", "Our DFT code, RPA@r²SCAN dielectric matrix at one q-point with its ground state (54 atoms, 1 k-point, 3,450 empty bands, 100 eV screening cutoff): 5.0 min on 16 vCPUs (Intel Xeon).", "Our DFT code, DD-RSH-CAM single point (54 atoms, 9 k-points): 3.0 min on 32 vCPUs (AMD EPYC).", "Our DFT code, r²SCAN single point (54 atoms, 12 k-points): 25 s on 16 vCPUs (Intel Xeon).", "Our DFT code, HSE06 single point (54 atoms, 9 k-points): 2.9 min on 32 vCPUs (Intel Xeon).", "Our DFT code, r²SCAN single point with band energies (54 atoms, 3×3×3 k-mesh, bands at 4 k-points): 20 s on 16 vCPUs (Intel Xeon).", "Our DFT code, r²SCAN DFPT Γ-point phonons, permittivity and Born charges with their ground state (54 atoms, 12 k-points, further k-points of its own for the field's response): 6.5 min on 16 vCPUs (Intel Xeon).", "pydefect, finite-size charge corrections, 10 runs: 2 to 3 s each on 4 vCPUs, summing to 26 s.", "Its runs, timed or not, include those on the perfect crystal, and the semilocal search for the defect's structures."]}}